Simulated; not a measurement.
{"formula": "Rb3PdH5", "space_group": "P4/mbm", "property": "point defect", "of": {"defect": "K on Rb's site", "site": ["Rb", "4h", 0.1841, 0.6841, 0.5]}, "method": {"name": "DD-RSH-CAM supercell at one k-point, with the atoms held where r²SCAN left them after a search in PBEsol, and corrected for its size", "program": "VASP 6.6.1, with our DFT code for the band gap and the permittivities, and pydefect 0.10.1 for the correction"}, "notes": ["An electron that might trap itself beside it wasn't sought.", "The remaining notes are on the crystal's structure and ground state.", "The gap in r²SCAN is typically 20 to 30% too narrow, by our tests."], "caution": "Some of these results are doubtful; see the notes after them.", "structure": {"cell": {"a": 7.727, "c": 6.024}, "sites": [["Rb", "2a", 0, 0, 0], ["Rb", "4h", 0.1841, 0.6841, 0.5], ["Pd", "2d", 0, 0.5, 0], ["H", "2b", 0, 0, 0.5], ["H", "8k", 0.3922, 0.8922, 0.1911]], "relaxed_in": "r²SCAN", "starting_structure": "a measured one, of the deuterated compound, from the Crystallography Open Database"}, "values": {"stable_charges": null, "transition_levels": null}, "ground_state": {"method": "r²SCAN", "program": "our DFT code", "energy_above_hull_meV_per_atom": 0, "magnetic_order": "none"}, "notes_on_the_results": {"notes": ["Charges from +2 to −2 were calculated, in a supercell of 54 atoms whose images lie 9.8 Å apart. There, at one mean-value k-point, away from Γ, VASP relaxed 19 defect structures with PBEsol, and then, with r²SCAN, the best at each charge that the defect held. A relaxation stops, often at its first step in the second functional, once it is predicted to gain under 4 meV more in the first or 8 meV in the second, and that gain is counted. One that runs out of steps may have up to 50 meV left. The size correction (after Kumagai and Oba) uses a static permittivity of 7.9 to 8.9 by axis. Of two sites it is on the one that is lowest at a charge of 0, by 0.14 eV in PBEsol. Its other charges were started only there, and on another site its levels may differ.", "VASP then ran DD-RSH-CAM on five of the defect's structures and on the perfect cell, with the atoms held. Those are the states that were stable in r²SCAN or might become so, and the hybrid hasn't tested any other charge. The valence-band top is the perfect cell's highest level, moved by r²SCAN's step from its k-point to the true top, and the gap of 5.4 eV is DD-RSH-CAM's by our DFT code. DD-RSH-CAM's share of exact exchange falls from 100% at short range to 33% at long range, which is the inverse of the crystal's electronic permittivity, and is half way between at 0.4 Å. Where a band edge is made of d levels whose shell isn't full, DD-RSH-CAM's gap can be far too wide: by 1 to 3 eV in the monoxides from MnO to NiO (Liu et al., 2020, J. Phys.: Condens. Matter 32, 015502). In our tests it is 0.7 eV too wide in TiO₂, whose shell is empty, and in LiCoO₂, whose cobalt has no moment, it is 6.5 eV where HSE06 gives 4.2.", "Its levels in DD-RSH-CAM aren't settled, since at a charge of −2 a carrier has a wide orbital, which in so small a cell gains up to 0.6 eV too much by exchange with itself.", "Counting from the valence-band top, the study from r²SCAN's energies, in HSE06's gap of 3.8 eV, has (+2/0) at 1.10 eV. That puts (+2/0) 2.70 eV below HSE06's conduction-band bottom.", "These further numbers aren't settled. By DD-RSH-CAM's own states, at +2, +1, 0 and −2, the metastable (+1/0) lies 0.75 eV above the valence-band top, (+2/0) lies 2.09 eV above the valence-band top and (0/−2) lies 0.12 eV below the conduction-band bottom. The energy of so spread an electron depends on the cell. At its one k-point, the perfect crystal's lowest empty level lies 0.05 eV above the conduction-band bottom, and the electron gains up to 0.58 eV by exchange with itself."], "on_the_method": {"known_error": "This sort of defect wasn't checked systematically, but donors' levels deeper than 0.1 eV were 0.4 eV from measured ones on average, and anion vacancies' 0.2 eV."}}, "run_times": {"this_property": ["Our DFT code, r²SCAN DFPT permittivity and Born charges with their ground state (18 atoms, 36 k-points, further k-points of its own for the field's response): 11 s on 16 vCPUs (AMD EPYC).", "Our DFT code, RPA@r²SCAN dielectric matrix at one q-point with its ground state (18 atoms, 2 k-points, 1,500 empty bands, 150 eV screening cutoff): 26 s on 16 vCPUs (AMD EPYC).", "Our DFT code, DD-RSH-CAM single point (18 atoms, 3×3×3 k-mesh): 57 s on 16 vCPUs (Intel Xeon).", "Our DFT code, DD-RSH-CAM's screened stand-in single point with band energies (18 atoms, 3×3×3 k-mesh, bands at 2 k-points): 72 s on 16 vCPUs (Intel Xeon).", "Our DFT code, r²SCAN single point (18 atoms, 36 k-points): 14 s on 4 vCPUs (Intel Xeon).", "Our DFT code, HSE06 single point with band energies (18 atoms, 3×3×3 k-mesh, bands at 2 k-points): 23 s on 16 vCPUs (AMD EPYC).", "Our DFT code, r²SCAN single point with band energies (18 atoms, 54 k-points, bands at 4 k-points): 17 s on 4 vCPUs (Intel Xeon).", "Our DFT code, r²SCAN DFPT Γ-point phonons, permittivity and Born charges with their ground state (18 atoms, 36 k-points, further k-points of its own for the field's response): 17 s on 16 vCPUs (AMD EPYC).", "pydefect, finite-size charge corrections, 25 runs: 2 to 3 s each on 4 vCPUs (AMD EPYC), summing to 55 s.", "Its runs, timed or not, include those on the perfect crystal, and the semilocal search for the defect's structures."]}}